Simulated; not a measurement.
{"formula": "La2O2Se", "space_group": "P-3m1", "property": "point defect", "of": {"defect": "N on O's site"}, "method": {"name": "r²SCAN supercell at one k-point, searched from several starting structures in PBEsol, relaxed in VASP, given its energies by single points in our DFT code, corrected for its size, and set against HSE06's band edges", "program": "VASP 6.6.1 for the supercells' structures, with our DFT code for their energies, our DFT code for the band edges and the permittivity, our DFT code for the search for higher spins, and pydefect 0.10.1 for the correction", "known_error": "Twenty-four acceptors' levels were 0.26 eV from measured ones on average, and mostly too deep, and localised holes were up to 0.8 eV too deep; formation energies were 0.5 eV off for Schottky and Frenkel pairs, nearly all in halides, and a like calculation of neutral oxygen vacancies was 0.8 eV off. All those tests but the oxygen vacancies' had VASP's energies for the supercells, and not our DFT code's. For those energies the cells weren't relaxed again in our DFT code, which would usually change the energies only slightly. A capture's relaxation and emission peak are more sensitive to that."}, "notes": ["Charges from +3 to −1 were calculated, in a supercell of 50 atoms whose images lie 10.1 Å apart. There, at one mean-value k-point, away from Γ, VASP relaxed 16 defect structures with PBEsol, and then, with r²SCAN, the best at each charge that the defect held. A relaxation stops, often at its first step in the second functional, once it is predicted to gain under 4 meV more in the first or 8 meV in the second, and that gain is counted. One that runs out of steps may have up to 50 meV left. The size correction (after Kumagai and Oba) uses a static permittivity of 15.7 to 16.2 by axis.", "The remaining notes are on the crystal's structure and ground state.", "The gap in r²SCAN is typically 20 to 30% too narrow, by our tests."], "caution": "Some of these results are doubtful; see the notes after them.", "structure": {"cell": {"a": 4.093, "c": 7.172}, "sites": [["La", "2d", "1/3", "2/3", 0.2885], ["O", "2d", "1/3", "2/3", 0.6236], ["Se", "1a", 0, 0, 0]], "relaxed_in": "r²SCAN", "starting_structure": "a measured one from the Crystallography Open Database"}, "values": {"host_band_gap_eV": 3.38, "stable_charges": null, "transition_levels": [{"charges": "+2/+1", "above_valence_band_eV": null, "below_conduction_band_eV": null}, {"charges": "+1/0", "above_valence_band_eV": null, "below_conduction_band_eV": null}, {"charges": "0/-1", "above_valence_band_eV": 0.82, "below_conduction_band_eV": 2.56, "kind": "hole localised at the defect"}], "formation_energy_with_fermi_level_at_valence_band_top_eV": {"+3": null, "+2": null, "+1": null, "0": 1.32, "-1": 2.14}, "formation_energy_with_fermi_level_in_mid_gap_eV": 0.45, "growth_for_these_energies": {"favours_the_defect": "most", "chemical_potentials_from_elements_at_0_K_eV": {"N": -1.03, "O": -4.96}, "in_equilibrium_with": ["N₂ gas at 1000 K and 1 bar", "solid LaN from our own calculations", "solid La₃ONSe₂ (structure by analogy)"]}, "unpaired_electrons": {"+2": null, "+1": 0, "0": 1, "-1": 0}, "capture_of_a_carrier": {"charge_before": 0, "captures": "electron", "zero_phonon_line_eV": 2.56, "relaxation_energy_eV": 0.6, "mean_phonon_energy_meV": 34, "huang_rhys_factor": 17.4, "classical_barrier_to_nonradiative_capture_eV": 1.62, "emission_peak_if_radiative_eV": 1.97, "emission_width_at_300_K_eV": 0.44}}, "ground_state": {"method": "r²SCAN", "program": "our DFT code", "energy_above_hull_meV_per_atom": 0, "magnetic_order": "none"}, "notes_on_the_results": {"notes": ["Aligned by the mean electrostatic potential, HSE06's valence-band top lies 0.31 eV below r²SCAN's, and its conduction-band bottom 0.30 eV above r²SCAN's, whose gap is 2.77 eV with the supercell's settings. Unless it is said below, a deep level stays put while those edges move, so its depth changes by that edge's shift.", "The formation energies and levels are from single points in our DFT code with r²SCAN, at the same k-point, on the structures that VASP relaxed: the perfect cell's and the defect's at charges of +3, +2, +1, 0 and −1, and also as the trapped hole distorts it. The elements' energies are our DFT code's too, as the chemical potentials are. The structures, the spins, the orbitals that decide which states count and the relaxation that follows a capture are VASP's. So are r²SCAN's own gap and band edges above.", "At the level (0/−1) the hole is localised on a single N (one with 4 La neighbours). Its energy is taken from the orbital that it empties, in the distorted cell with that orbital filled, since r²SCAN would spread it out, and moves with the valence-band top from r²SCAN to HSE06.", "At a charge of −1, it has 4 La at 2.35 to 2.40 Å, where O had 4 La at 2.40 to 2.45 Å. At a charge of +2, with one unpaired electron and 88% of the atoms' spin on one N and one O, it has 1 O at 1.39 Å and 2 La at 2.48 to 2.51 Å, where O had 4 La at 2.40 to 2.45 Å (of which 2 La are now 2.86 Å away), and lies 0.6 Å off the site, and one O atom has moved 1.0 Å towards the defect's site. At a charge of 0 the defect has the localised hole. 55% of its orbital is on one N, with 16% on one La nearby. The N's 4 bonds to La, of 2.35 to 2.40 Å, lengthen by between 0.00 and 0.11 Å.", "Where a closed shell's last filled and first empty orbitals lay close in energy and were at least partly localised, our DFT code relaxed it in r²SCAN both without spin and as a triplet. For the charge of +3, where they lay 0.05 eV apart, the triplet was then relaxed in VASP too, and there it lies 0.46 eV lower than the closed shell, and so takes its place. No state with opposed spins and no net moment was sought.", "At a charge of 0 the defect can capture an electron from the conduction-band bottom, which frees 2.56 eV. The atoms then move, by 2.5 amu^½ Å in mass-weighted distance, and give 0.60 eV to phonons, so the emission peaks at 1.97 eV. Of that relaxation, 0.25 eV is the correction for the cell's size, mostly for the ions' polarisation beyond it. The motion and its forces are only those within the cell. By the forces that set off that motion, the phonons' mean energy is 34 meV, and so the Huang–Rhys factor is 17. That makes the band 0.34 eV wide at half its height in the cold, and 0.44 eV at 300 K. The two states' parabolas cross 1.6 eV up, which is the classical barrier to capture without light. Any error in HSE06's gap passes into these energies. Stiff modes rule the phonons' mean energy, so the Huang–Rhys factor is a lower bound. In our tests in GaN, this method's emission peaks were 0.15 to 0.9 eV too low.", "Much of the conduction-band bottom lies on La, whose 4f levels r²SCAN misplaces, so the defect's levels are less sure than usual.", "The closed shell at a charge of +1 came out unstable beside a stable open one, from whose structure it wasn't started. So a lower form or spin of it may have been missed, and its energy and levels aren't settled.", "These numbers aren't settled, and are only for information. With the Fermi level at the valence-band top, the formation energy came out at 1.84 eV at a charge of +1.", "N₂ and O₂ are taken as no richer than at 1000 K and 1 bar, and all else is at 0 K. With the Fermi level less than 1.25 eV below the conduction-band bottom its energy is below zero, so it would form until it had pushed the Fermi level back.", "Its structure at a charge of +1 isn't described here, and may differ by bonds that are broken or made. Only the nearest neighbours are listed, so longer bonds may be left out. HSE06 often makes so wide a gap too narrow, by a few tenths of an eV or, in the widest, by over 2 eV, so levels may lie further from one edge or both than is given, and one just inside the true gap may be missed. The edges' error also passes into the formation energies of charged states, and of those with a shallow or localised carrier.", "With two or more holes, this defect may have a lower structure than the search found, since the atoms around it can then bond or move in more ways than were tried. So the values that this is likeliest to change aren't given, and the others are for the structures that were found."]}, "run_times": {"this_property": ["Our DFT code, r²SCAN single point, 8 runs: from 4 s (5 atoms, 144 k-points) to 87 s (50 atoms, 1 k-point, spin-polarised, charged cell) on 4 vCPUs (Intel Xeon), summing to 5.4 min.", "Our DFT code, HSE06 single point (5 atoms, 144 k-points): 18 s on 16 vCPUs (AMD EPYC).", "Our DFT code, r²SCAN single point with band energies, 2 runs (5 atoms, 196 k-points): 6 s (bands at 4 k-points) and 10 s (bands at 20 k-points) on 4 vCPUs (Intel Xeon).", "Our DFT code, r²SCAN DFPT Γ-point phonons, permittivity and Born charges with their ground state (5 atoms, 196 k-points, further k-points of its own for the field's response): 12 s on 16 vCPUs (AMD EPYC).", "pydefect, finite-size charge corrections, 26 runs: 2 to 3 s each on 4 vCPUs, summing to 60 s.", "Our DFT code, r²SCAN relaxation of a supercell's atoms, to compare its spins, 2 runs (50 atoms, 1 k-point): 1.7 min (4 steps) and 5.0 min (spin-polarised, 6 steps) on 4 vCPUs (Intel Xeon).", "Its runs, timed or not, include those on the perfect crystal, and any on an element, but not those behind its hull of competing phases."]}}